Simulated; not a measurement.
{"formula": "Ag2InGa2", "space_group": "P6_3/mmc", "property": "relaxed structure and formation energy", "method": {"name": "r²SCAN", "program": "dft", "known_error": "On alloys and other crystals with few anions or none in our tests, it missed measured formation enthalpies by 0.05 eV per atom and volumes by 1.5% on average. Its competing phases and elements may have used any of our builds. Put on one zero, their energies agreed within 0.13 meV per atom in nine of ten, but about one magnetic run in fifty ended in another state."}, "notes": ["A learned potential took the relaxation's first steps, and DFT finished it. No distortion of lower symmetry was looked for, except any that an order of spins or orbitals brings, so the crystal may be unstable against one.", "The hull is built from a list of measured and predicted phases of these elements, in the same method. Most of those were relaxed by a learned potential and then loosely by DFT, which in a few left the potential's cell as it was.", "In our tests the cohesive energies of 22 transition metals missed by 0.4 eV per atom on average, and a compound carries its elements' errors in proportion.", "The states at the Fermi level are averaged over about 0.1 eV.", "The formation energy is relative to fcc Ag, tetragonal In and α-Ga.", "Our list of phases has no other structure of this formula, so none was compared."], "structure": {"cell": {"a": 4.206, "c": 13.374}, "sites": [["Ag", "4f", "1/3", "2/3", 0.1425], ["In", "2b", 0, 0, 0.25], ["Ga", "4f", "1/3", "2/3", 0.5546]], "relaxed_in": "r²SCAN", "before_relaxation": {"source": "a guess, made by putting other elements into another crystal's structure, and relaxing or resizing it with learned potentials", "space_group": "P6_3/mmc", "cell": {"a": 4.255, "c": 13.211}, "sites": [["Ag", "4f", "1/3", "2/3", 0.142], ["In", "2b", 0, 0, 0.25], ["Ga", "4f", "1/3", "2/3", 0.5575]]}}, "values": {"formation_energy_eV_per_atom": 0.045, "energy_above_hull_meV_per_atom": 79, "cohesive_energy_eV_per_atom": 2.72, "band_gap_eV": 0.0, "states_at_fermi_level_per_eV_per_atom": 0.32, "unenhanced_sommerfeld_coefficient_mJ_per_K2_per_mol_of_atoms": 0.74, "density_g_per_cm3": 7.62, "volume_Å3_per_atom": 20.49, "magnetic_order": "none", "dimensions_of_bonding": 3, "is_polar": false, "nearest_neighbours_Å": {"Ag–Ga": 2.64, "Ag–In": 2.82}, "neighbours": {"Ag": "4 Ga (1 at 2.64 and 3 at 2.70 Å), 3 In at 2.82 Å and 1 Ag at 2.87 Å", "In": "6 Ag at 2.82 Å", "Ga": "4 Ag (1 at 2.64 and 3 at 2.70 Å) and 3 Ga at 2.83 Å"}, "shortest_distances_of_other_pairs_Å": {"In–Ga": 3.57}, "lowest_mixture_of_other_formulas": [{"formula": "Ag3In", "space_group": "Pmmn", "share_of_atoms": 0.48, "formation_energy_eV_per_atom": -0.054, "structure_is_by_analogy": true}, {"formula": "Ga", "share_of_atoms": 0.4}, {"formula": "AgIn2", "space_group": "Fm-3m", "share_of_atoms": 0.12, "formation_energy_eV_per_atom": -0.066, "structure_is_by_analogy": true}], "energy_above_that_mixture_meV_per_atom": 79}, "notes_on_the_results": {"notes": ["The AgIn₂ in the mixture lies 19 meV per atom below a measured form, which is in space group I4/mcm (COD 1509415).", "The relaxed crystal is itself among the listed phases, one built by analogy with a form of Au₂InGa₂.", "No lower state came from starting with parallel spins."]}, "run_times": {"relaxation_and_ground_state": ["The learned potential PET-MAD, first guess at the structure, which DFT may not use (10 atoms): 14 s on 4 vCPUs (AMD EPYC).", "r²SCAN single point, 5 runs (10 atoms): from 7 s (54 k-points, spin-polarised) to 18 s (243 k-points, spin-polarised, light settings) on 4 vCPUs, summing to 69 s.", "r²SCAN relaxation, 2 runs (10 atoms): 9 s (576 k-points, 4 steps) and 16 s (243 k-points, 5 steps) on 16 vCPUs.", "r²SCAN single point with band energies (10 atoms, 300 k-points, bands at 108 k-points): 9 s on 16 vCPUs (Intel Xeon).", "Together these used 15 vCPU-minutes."]}}